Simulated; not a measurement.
{"formula": "MnIn2Br4", "space_group": "Fddd", "property": "effective masses", "method": {"name": "r²SCAN+U+rVV10 without spin–orbit coupling or phonons, as the bare bands' conductivity masses, averaged over each edge's carriers at 300 K", "program": "The DFT code and BoltzTraP2 26.3.1"}, "notes": ["A carrier's mass is the harmonic mean over directions.", "The distance to the next band is the least at one k-point, among the states within 0.1 eV of the edge.", "The masses are averaged over magnetic domains.", "Spin–orbit coupling on its heavy atoms can change the masses markedly.", "The moments are held in their order, which a real crystal may have lost at 300 K. Another order, even of nearly the same energy, can halve or double a heavy mass.", "These masses can depend strongly on the U, and with the same U two codes differed by a quarter in one of our tests. Real carriers in such a crystal may hop as small polarons, which are left out.", "The remaining notes are on the crystal's structure and ground state.", "In our tests on five chlorides and bromides, the gap in r²SCAN with a U was up to 1.5 eV too narrow.", "r²SCAN+U+rVV10 can choose the wrong magnetic order, or give one to a crystal that really has none."], "caution": "Some of these results are doubtful; see the notes after them.", "values": {"electron_mass_mₑ": 0.92, "electron_masses_by_direction_mₑ": {"along b": 0.53, "along a": 1.2, "along c": 2.0}, "electron_density_of_states_mass_mₑ": 1.8, "effective_density_of_conduction_states_at_300_K_per_cm3": 6.1e+19, "distance_to_the_next_conduction_band_of_its_spin_eV": 0.01, "hole_mass_mₑ": 3.3, "hole_masses_by_direction_mₑ": {"along c": 2.5, "along b": 3.4, "along a": 4.9}, "hole_density_of_states_mass_mₑ": 4.4, "effective_density_of_valence_states_at_300_K_per_cm3": 2.3e+20, "distance_to_the_next_valence_band_of_its_spin_eV": 0.0}, "structure": {"origin_choice": 2, "cell": {"a": 8.78, "b": 12.785, "c": 17.982}, "sites": [["Mn", "8a", 0.125, 0.125, 0.125], ["In", "16f", 0.125, 0.4511, 0.125], ["Br", "32h", 0.0252, 0.2506, 0.4533]], "relaxed_in": "r²SCAN+U+rVV10 (U = 1.7 eV on Mn)", "starting_structure": "a calculated one from the Alexandria database"}, "ground_state": {"method": "r²SCAN+U+rVV10", "program": "dft", "energy_above_hull_meV_per_atom": 94, "magnetic_order": "antiferromagnetic"}, "notes_on_the_results": {"notes": ["The magnetic cell is twice as large as the crystal's primitive cell. That folds the bands, so the next band can be the same one, brought from another wavevector."], "on_the_method": {"known_error": "We have no test on magnets or on bands as narrow as its holes', whose masses depend strongly on the functional and the U, and whose real carriers often hop as small polarons."}}, "run_times": {"this_property": ["r²SCAN+U+rVV10 single point with band energies, 9 runs (28 atoms, 48 k-points, spin-polarised): from 27 s (bands at 2 k-points) to 6.1 min (bands at 160 k-points) on 16 vCPUs (Intel Xeon), summing to 32 min.", "BoltzTraP2, band interpolation and Boltzmann transport (28 atoms, 22 bands, 609 irreducible k-points): 20 s on 4 vCPUs (AMD EPYC).", "Together these used 8.6 vCPU-hours."]}}